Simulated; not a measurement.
{"formula": "Rb3SiS3", "space_group": "C2/m", "property": "band gap", "method": {"name": "HSE06, without phonons or spin–orbit coupling, but for the values that name the coupling", "program": "dft", "known_error": "In our tests on 150 semiconductors to which it gave 1 to 4 eV, HSE06 missed the measured gap by 0.3 eV on average, and was up to about 1 eV too narrow in ionic ones."}, "notes": ["HSE06's band edges were sought on its k-mesh, at points where the ground state's bands lie at or near their edges, and where its own levels pointed to a narrower gap. So a place that symmetry doesn't fix is usually taken from those bands, and is only rough.", "Coordinates of k are in the reciprocal axes of the conventional cell."], "values": {"band_gap_eV": 3.72, "gap_type": "indirect", "valence_top_at": "near k = (0.25, 1, −0.02)", "conduction_bottom_at": "Γ", "least_direct_gap_eV": 3.95, "least_direct_gap_at": "near k = (0.18, 0, 0.26)", "band_gap_with_spin_orbit_eV": 3.71}, "structure": {"cell": {"a": 8.873, "b": 12.675, "c": 8.246, "beta": 115.83}, "sites": [["Rb", "4e", 0.25, 0.25, 0], ["Rb", "4h", 0, 0.171, 0.5], ["Rb", "4i", 0.2747, 0, 0.314], ["Si", "4i", 0.3873, 0, 0.8503], ["S", "4i", 0.1492, 0, 0.861], ["S", "8j", 0.0933, 0.3616, 0.2894]], "relaxed_in": "r²SCAN+rVV10", "starting_structure": "a calculated one, made by putting other elements into a structure from the Materials Project or the Crystallography Open Database and relaxing it with the learned potential PET-OMat"}, "ground_state": {"method": "r²SCAN+rVV10", "program": "dft", "energy_above_hull_meV_per_atom": 0, "band_gap_eV": 3.15, "magnetic_order": "none"}, "notes_on_the_results": {"notes": ["The gap with spin–orbit coupling is HSE06's, less the 0.01 eV that the coupling takes from the gap in r²SCAN on this structure."]}, "run_times": {"this_property": ["HSE06 single point with band energies (14 atoms, 18 k-points, bands at 8 k-points): 16 s on 16 vCPUs (AMD EPYC).", "r²SCAN single point, 2 runs (14 atoms): 9 s (3×3×3 k-mesh) and 15 s (84 k-points) on 4 vCPUs (AMD EPYC).", "r²SCAN single point with band energies (14 atoms, 3×3×3 k-mesh, bands at 75 k-points): 6 s on 16 vCPUs (AMD EPYC).", "r²SCAN single point with band energies, 2 runs (14 atoms, 3×3×3 k-mesh): 9 s (bands at 10 k-points) and 14 s (bands at 25 k-points) on 4 vCPUs (AMD EPYC).", "r²SCAN+SOC single point with band energies (14 atoms, 3×3×3 k-mesh, with a search for the band edges over many further k-points): 12 s on 16 vCPUs (AMD EPYC).", "Together these used 12 vCPU-minutes.", "Of these, the runs added for a study of the band edges with spin–orbit coupling (methods run: r²SCAN, r²SCAN+SOC) used 7.9 vCPU-minutes.", "A calculation may also rest on runs that weren't added for it."]}}